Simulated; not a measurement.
{"formula": "Na2Zn2O3", "space_group": "P4_32_12", "property": "Bader charges", "method": {"name": "r²SCAN, with Bader's analysis of the density", "program": "our DFT code", "known_error": "In our tests on over 100 crystals, our DFT code's and VASP's mean charges of an element differed by 0.01 e in the median, and by about 0.3 e at most, in perchlorates, where our DFT code's match a calculation with all the electrons."}, "notes": ["A Bader charge is not an oxidation state: in a salt it's usually smaller, and in an alloy it also counts how the atoms share the space.", "Our own script averages the atoms' charges, and gives any maximum of the density on a bond between two like atoms of a non-metal or metalloid to those atoms.", "The remaining notes are on the crystal's structure and ground state.", "The gap of an oxide of Zn, Cd, In or tetravalent Sn in r²SCAN is often half the real one."], "structure": {"cell": {"a": 6.16, "c": 9.347}, "sites": [["Na", "8b", 0.0332, 0.2442, 0.3544], ["Zn", "8b", 0.0438, 0.2453, 0.8858], ["O", "4a", 0.6769, 0.6769, 0], ["O", "8b", 0.0122, 0.7419, 0.594]], "relaxed_in": "r²SCAN", "starting_structure": "a calculated one from the Materials Project"}, "values": {"mean_charges_e": {"Na": 0.86, "Zn": 1.21, "O": -1.38}, "mean_basin_volumes_Å3": {"Na": 8.6, "Zn": 11.4, "O": 16.2}}, "ground_state": {"method": "r²SCAN", "program": "our DFT code", "energy_above_hull_meV_per_atom": 0, "magnetic_order": "none"}, "run_times": {"this_property": ["Our DFT code, r²SCAN single point with Bader charges (28 atoms, 100 k-points): 41 s on 4 vCPUs (AMD EPYC)."]}}